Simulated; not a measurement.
{"formula": "Cr6GaAs", "space_group": "R-3", "property": "relaxed structure and formation energy", "method": {"name": "r²SCAN", "program": "dft", "known_error": "On magnetic metals in our tests, it missed measured formation enthalpies by 0.08 eV per atom and volumes by 2% on average. Its competing phases and elements may have used any of our builds. Put on one zero, their energies agreed within 0.13 meV per atom in nine of ten, but about one magnetic run in fifty ended in another state."}, "notes": ["A learned potential took the relaxation's first steps, and DFT finished it. No distortion of lower symmetry was looked for, except any that an order of spins or orbitals brings, so the crystal may be unstable against one.", "The hull is built from a list of measured and predicted phases of these elements, in the same method. Most of those were relaxed by a learned potential and then loosely by DFT, which in a few left the potential's cell as it was.", "In our tests the cohesive energies of 22 transition metals missed by 0.4 eV per atom on average, and a compound carries its elements' errors in proportion.", "Our list of phases has no other structure of this formula, so none was compared.", "r²SCAN puts the magnetic metals Cr, Fe and Co too low in energy beside many of their compounds, so one that has been made can seem unstable, most of all where that element is among its competing phases. In our tests, the formation energies of CoSb, Co₂P, Zr₂Co, HfCo₂, FeGe, FeSi and Cr₃Si lay about 0.1 to 0.2 eV per atom above measured ones, but those of Pt's alloys with Cr or Fe (CrPt₃, FePt, FePt₃ and Fe₃Pt) lay about as far below.", "r²SCAN can give a metal moments that are too large, or that the real one lacks, and can choose the wrong order.", "r²SCAN's large moments on Cr made several metals' volumes over 5% too large in our tests."], "caution": "Some of these results are doubtful; see the notes after them.", "values": {"formation_energy_eV_per_atom": 0.025, "energy_above_hull_meV_per_atom": 165, "cohesive_energy_eV_per_atom": 3.3, "band_gap_eV": 0.0, "states_at_fermi_level_per_eV_per_atom": 0.21, "unenhanced_sommerfeld_coefficient_mJ_per_K2_per_mol_of_atoms": 0.49, "density_g_per_cm3": 6.52, "volume_Å3_per_atom": 14.54, "magnetic_order": "antiferromagnetic", "kind_of_order_is_decided_in_this_method": true, "net_moment_μB_per_formula_unit": 0.0, "dimensions_of_bonding": 3, "is_polar": false, "nearest_neighbours_Å": {"Cr–Cr": 2.44, "Cr–As": 2.63, "Cr–Ga": 2.63}, "neighbours": {"Cr": "8 Cr (2 at 2.44 to 2.49 and 6 at 2.89 to 2.91 Å), 2 As at 2.63 and 2.84 Å and 2 Ga at 2.63 and 2.82 Å", "Ga": "12 Cr (6 at 2.63 and 6 at 2.82 Å) [distorted icosahedron]", "As": "12 Cr (6 at 2.63 and 6 at 2.84 Å) [AsCr₁₂ icosahedron]"}, "lowest_mixture_of_other_formulas": [{"formula": "Cr4Ga", "space_group": "I4/m", "share_of_atoms": 0.625, "formation_energy_eV_per_atom": -0.062, "structure_is_from": "Alexandria"}, {"formula": "CrAs", "space_group": "P6_3/mmc", "share_of_atoms": 0.25, "formation_energy_eV_per_atom": -0.404, "structure_is_from": "the Materials Project"}, {"formula": "Cr", "share_of_atoms": 0.125}], "energy_above_that_mixture_meV_per_atom": 165}, "structure": {"cell": {"a": 6.922, "c": 8.409}, "sites": [["Cr", "18f", 0.0008, 0.274, 0.7517], ["Ga", "3a", 0, 0, 0], ["As", "3b", 0, 0, 0.5]], "relaxed_in": "r²SCAN", "before_relaxation": {"source": "a calculated one, made by putting other elements into a structure from the Materials Project or the Crystallography Open Database and relaxing it with the learned potential PET-OMat", "space_group": "Pm-3", "cell": {"a": 4.585}, "sites": [["Cr", "6f", 0.2521, 0, 0.5], ["Ga", "1a", 0, 0, 0], ["As", "1b", 0.5, 0.5, 0.5]]}}, "notes_on_the_results": {"notes": ["The states at the Fermi level are averaged over about 0.1 eV. Its bands overlap so little that this average may be what gives it most of them, so they and the Sommerfeld coefficient are only rough.", "The crystal's relaxation began in space group Pm-3 with 8 atoms in the primitive cell, and didn't keep that symmetry.", "The formation energy is relative to antiferromagnetic bcc Cr, α-Ga and black As (not its usual form).", "It has no gap, as the valence and conduction bands overlap, by at least 0.19 eV."]}, "run_times": {"relaxation_and_ground_state": ["The learned potential PET-OMat, first guess at the structure, which DFT may not use (8 atoms): 9 s on 4 vCPUs (AMD EPYC).", "r²SCAN single point, 16 runs (8 atoms): from 7 s (5×5×5 k-mesh, spin-polarised) to 40 s (432 k-points, spin-polarised, light settings) on 4 vCPUs (AMD EPYC), summing to 5.5 min.", "r²SCAN single point, 14 runs (spin-polarised): from 9 s (16 atoms, 6×6×6 k-mesh, light settings) to 25 s (16 atoms, 216 k-points, light settings) on 16 vCPUs (AMD EPYC), summing to 3.5 min.", "r²SCAN relaxation, 2 runs (8 atoms, 432 k-points): 8 s (2 steps) and 13 s (5 steps) on 4 vCPUs (AMD EPYC).", "r²SCAN relaxation, 6 runs (spin-polarised): from 13 s (8 atoms, 432 k-points, 8 steps) to 44 s (8 atoms, 432 k-points, 13 steps) on 16 vCPUs (AMD EPYC), summing to 2.4 min.", "r²SCAN single point with band energies, 5 runs (8 atoms, 686 k-points, spin-polarised): from 16 s (bands at 26 k-points) to 41 s (bands at 577 k-points) on 16 vCPUs (AMD EPYC), summing to 2.5 min.", "Together these used 2.6 vCPU-hours."]}}